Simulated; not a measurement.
{"material": "amorphous Ba₂Ga₂O₅ on 4H-SiC", "family": "amorphous insulators on GaN and silicon carbide", "design": {"channel": "4H-SiC", "host": "Ba", "guest": "Ga", "share": 0.5, "nitrogen": 0}, "what": "one periodic stack of amorphous Ba₂Ga₂O₅ and 4H-SiC(0001), with two interfaces", "formula": "Ba22Ga22C120H24O67Si120", "method": "Quenched from the melt with the learned potential PET-MAD, and partly relaxed in r²SCAN with the channel's inner planes held. The barriers use this stack's line-up, HSE06 edges for the channel, and dielectric-dependent PBE0 edges for the vibrating glass. The channel is two mirrored halves, whose backs are capped with hydrogen and face each other across a gap.", "check_against_measurements": {"summary": "Barriers for holes were compared with 18 photoemission values from three groups, mostly of simple oxides on GaN. A change of insulator within one group's values was 0.63 eV off, against 1.03 eV for predicting no change, but among the metal oxides alone it was hardly better than predicting no change. Barriers for electrons failed the same check (1.6 eV off, no better than no change), and oxynitrides, the interface's own dipole and the other properties are unchecked.", "properties": {"barrier for holes": {"bar": "missed, with an error in a change of 0.63 eV, where 0.5 was allowed and predicting no change gives 1.03", "least_change_taken_as_resolved": "0.65 eV"}}, "failed": {"barrier for electrons": "an error in a change of 1.63 eV, against a bar of 0.50 and 1.60 for predicting no change"}}, "known_limit": "Against 12 measured cases on GaN and SiC, ten of this method's conduction edges were within about 0.8 eV, as often high as low. MgO's was about 3 eV too low, and that of an oxide of Al and Ti 1.5 eV too high. So a change in the barrier for electrons between insulators was no better than predicting none.", "caveats": ["By our own rule, a cell is partly crystallised if its cations' strongest Bragg peak is over half a perfect crystal's. Glassy ones have 0.15 to 0.4 of it, and some lie between.", "The hybrid's gaps of these glasses can miss those of real films by about 2 eV either way. Silica's is 9.9 eV against a measured 8.9 (Afanas'ev and Stesmans, 2000), and MgO's barriers on GaN are 2.3 eV for holes and 0.1 for electrons, against a measured 1.2 and 2.8 (Supardan and colleagues, 2019)."], "quench_ps": 13.8, "partly_crystallised": false, "strongest_bragg_peak_of_the_cations": 0.188, "barriers_ev": {"electrons": 0.008, "holes": 1.974}, "r2scan_gap_at_one_k_point_ev": 1.971, "largest_force_left_ev_angstrom": 0.115, "structure_from_learned_potential": {"lattice_angstrom": [[9.228, 5.328, 0.0], [-9.228, 5.328, 0.0], [0.0, 0.0, 49.885]], "sites_fractional": [["Si", 0.0012, 0.502, 0.5497], ["Si", 0.1743, 0.8413, 0.5507], ["Si", 0.0011, 0.0002, 0.5407], ["Si", 0.1671, 0.3374, 0.5499], ["Si", 0.3337, 0.669, 0.5501], ["Si", 0.3316, 0.1666, 0.5516], ["Si", 0.5001, 0.4996, 0.5495], ["Si", 0.6679, 0.8328, 0.552], ["Si", 0.5028, 0.0064, 0.5514], ["Si", 0.6683, 0.3364, 0.5489], ["Si", 0.8393, 0.6681, 0.5504], ["Si", 0.8353, 0.1689, 0.5489], ["C", 0.1675, 0.6696, 0.5376], ["C", 0.3368, 0.005, 0.537], ["C", 0.1671, 0.1702, 0.5369], ["C", 0.3337, 0.5015, 0.5368], ["C", 0.5024, 0.8361, 0.5383], ["C", 0.499, 0.3328, 0.5373], ["C", 0.6695, 0.6676, 0.5379], ["C", 0.8326, 1.0, 0.537], ["C", 0.6696, 0.1692, 0.5367], ["C", 0.8358, 0.5021, 0.5364], ["C", 0.0038, 0.8348, 0.5364], ["C", 0.0017, 0.3354, 0.5367], ["Si", 0.1671, 0.6673, 0.4995], ["Si", 0.3346, 0.0011, 0.4995], ["Si", 0.168, 0.1683, 0.4983], ["Si", 0.3333, 0.5007, 0.4991], ["Si", 0.5, 0.8335, 0.4999], ["Si", 0.4999, 0.3328, 0.4993], ["Si", 0.6666, 0.6664, 0.4997], ["Si", 0.8317, 0.9996, 0.4982], ["Si", 0.6667, 0.1672, 0.4991], ["Si", 0.8335, 0.5001, 0.499], ["Si", 0.0007, 0.8325, 0.4982], ["Si", 0.0003, 0.3344, 0.4989], ["C", 0.1667, 0.5, 0.4864], ["C", 0.3333, 0.8333, 0.4864], ["C", 0.1667, 1.0, 0.4864], ["C", 0.3333, 0.3333, 0.4864], ["C", 0.5, 0.6667, 0.4864], ["C", 0.5, 0.1667, 0.4864], ["C", 0.6667, 0.5, 0.4864], ["C", 0.8333, 0.8333, 0.4864], ["C", 0.6667, 1.0, 0.4864], ["C", 0.8333, 0.3333, 0.4864], ["C", 0.0, 0.6667, 0.4864], ["C", 0.0, 0.1667, 0.4864], ["Si", 0.1667, 0.5, 0.4484], ["Si", 0.3333, 0.8333, 0.4484], ["Si", 0.1667, 1.0, 0.4484], ["Si", 0.3333, 0.3333, 0.4484], ["Si", 0.5, 0.6667, 0.4484], ["Si", 0.5, 0.1667, 0.4484], ["Si", 0.6667, 0.5, 0.4484], ["Si", 0.8333, 0.8333, 0.4484], ["Si", 0.6667, 1.0, 0.4484], ["Si", 0.8333, 0.3333, 0.4484], ["Si", 0.0, 0.6667, 0.4484], ["Si", 0.0, 0.1667, 0.4484], ["C", 0.1667, 0.6667, 0.4358], ["C", 0.3333, 0.0, 0.4358], ["C", 0.1667, 0.1667, 0.4358], ["C", 0.3333, 0.5, 0.4358], ["C", 0.5, 0.8333, 0.4358], ["C", 0.5, 0.3333, 0.4358], ["C", 0.6667, 0.6667, 0.4358], ["C", 0.8333, 0.0, 0.4358], ["C", 0.6667, 0.1667, 0.4358], ["C", 0.8333, 0.5, 0.4358], ["C", 0.0, 0.8333, 0.4358], ["C", 0.0, 0.3333, 0.4358], ["Si", 0.1667, 0.6667, 0.3979], ["Si", 0.3333, 0.0, 0.3979], ["Si", 0.1667, 0.1667, 0.3979], ["Si", 0.3333, 0.5, 0.3979], ["Si", 0.5, 0.8333, 0.3979], ["Si", 0.5, 0.3333, 0.3979], ["Si", 0.6667, 0.6667, 0.3979], ["Si", 0.8333, 0.0, 0.3979], ["Si", 0.6667, 0.1667, 0.3979], ["Si", 0.8333, 0.5, 0.3979], ["Si", 0.0, 0.8333, 0.3979], ["Si", 0.0, 0.3333, 0.3979], ["C", 1.0, 0.5, 0.3854], ["C", 0.1667, 0.8333, 0.3854], ["C", 0.0, 0.0, 0.3854], ["C", 0.1667, 0.3333, 0.3854], ["C", 0.3333, 0.6667, 0.3854], ["C", 0.3333, 0.1667, 0.3854], ["C", 0.5, 0.5, 0.3854], ["C", 0.6667, 0.8333, 0.3854], ["C", 0.5, 1.0, 0.3854], ["C", 0.6667, 0.3333, 0.3854], ["C", 0.8333, 0.6667, 0.3854], ["C", 0.8333, 0.1667, 0.3854], ["Si", 1.0, 0.5, 0.3475], ["Si", 0.1667, 0.8333, 0.3475], ["Si", 0.0, 0.0, 0.3475], ["Si", 0.1667, 0.3333, 0.3475], ["Si", 0.3333, 0.6667, 0.3475], ["Si", 0.3333, 0.1667, 0.3475], ["Si", 0.5, 0.5, 0.3475], ["Si", 0.6667, 0.8333, 0.3475], ["Si", 0.5, 1.0, 0.3475], ["Si", 0.6667, 0.3333, 0.3475], ["Si", 0.8333, 0.6667, 0.3475], ["Si", 0.8333, 0.1667, 0.3475], ["C", 0.1667, 0.6667, 0.3348], ["C", 0.3333, 0.0, 0.3348], ["C", 0.1667, 0.1667, 0.3348], ["C", 0.3333, 0.5, 0.3348], ["C", 0.5, 0.8333, 0.3348], ["C", 0.5, 0.3333, 0.3348], ["C", 0.6667, 0.6667, 0.3348], ["C", 0.8333, 0.0, 0.3348], ["C", 0.6667, 0.1667, 0.3348], ["C", 0.8333, 0.5, 0.3348], ["C", 0.0, 0.8333, 0.3348], ["C", 0.0, 0.3333, 0.3348], ["H", 0.1667, 0.6667, 0.3134], ["H", 0.3333, 0.0, 0.3134], ["H", 0.1667, 0.1667, 0.3134], ["H", 0.3333, 0.5, 0.3134], ["H", 0.5, 0.8333, 0.3134], ["H", 0.5, 0.3333, 0.3134], ["H", 0.6667, 0.6667, 0.3134], ["H", 0.8333, 0.0, 0.3134], ["H", 0.6667, 0.1667, 0.3134], ["H", 0.8333, 0.5, 0.3134], ["H", 0.0, 0.8333, 0.3134], ["H", 0.0, 0.3333, 0.3134], ["Si", 0.0049, 0.5079, 0.9995], ["Si", 0.168, 0.84, 0.9995], ["Si", 0.9998, 0.0022, 0.9995], ["Si", 0.1631, 0.3349, 0.0003], ["Si", 0.3327, 0.6728, 0.0017], ["Si", 0.3357, 0.1723, 0.9998], ["Si", 0.4934, 0.5029, 0.9997], ["Si", 0.6646, 0.8343, 0.0071], ["Si", 0.5027, 0.0075, 0.9988], ["Si", 0.6699, 0.3377, 0.9987], ["Si", 0.8319, 0.6646, 0.9979], ["Si", 0.833, 0.1726, 0.9996], ["C", 0.1688, 0.6753, 0.0131], ["C", 0.3349, 0.0052, 0.0124], ["C", 0.165, 0.1675, 0.0123], ["C", 0.3299, 0.5028, 0.0134], ["C", 0.5007, 0.8386, 0.0133], ["C", 0.5009, 0.3391, 0.0117], ["C", 0.6648, 0.6668, 0.0121], ["C", 0.8337, 0.0031, 0.0116], ["C", 0.6679, 0.1703, 0.0125], ["C", 0.8349, 0.5034, 0.0125], ["C", 0.9978, 0.8355, 0.0115], ["C", 0.9986, 0.3358, 0.0128], ["Si", 0.1664, 0.6681, 0.0506], ["Si", 0.3337, 0.0012, 0.0501], ["Si", 0.1666, 0.1664, 0.0503], ["Si", 0.3322, 0.4997, 0.0507], ["Si", 0.4996, 0.8344, 0.0514], ["Si", 0.5001, 0.334, 0.0499], ["Si", 0.6663, 0.6655, 0.0509], ["Si", 0.8343, 0.0013, 0.051], ["Si", 0.667, 0.1682, 0.0501], ["Si", 0.8338, 0.5005, 0.0499], ["Si", 0.0001, 0.8334, 0.0499], ["Si", 0.9994, 0.3342, 0.0503], ["C", 0.1667, 0.5, 0.063], ["C", 0.3333, 0.8333, 0.063], ["C", 0.1667, 1.0, 0.063], ["C", 0.3333, 0.3333, 0.063], ["C", 0.5, 0.6667, 0.063], ["C", 0.5, 0.1667, 0.063], ["C", 0.6667, 0.5, 0.063], ["C", 0.8333, 0.8333, 0.063], ["C", 0.6667, 1.0, 0.063], ["C", 0.8333, 0.3333, 0.063], ["C", 0.0, 0.6667, 0.063], ["C", 0.0, 0.1667, 0.063], ["Si", 0.1667, 0.5, 0.1009], ["Si", 0.3333, 0.8333, 0.1009], ["Si", 0.1667, 1.0, 0.1009], ["Si", 0.3333, 0.3333, 0.1009], ["Si", 0.5, 0.6667, 0.1009], ["Si", 0.5, 0.1667, 0.1009], ["Si", 0.6667, 0.5, 0.1009], ["Si", 0.8333, 0.8333, 0.1009], ["Si", 0.6667, 1.0, 0.1009], ["Si", 0.8333, 0.3333, 0.1009], ["Si", 0.0, 0.6667, 0.1009], ["Si", 0.0, 0.1667, 0.1009], ["C", 0.1667, 0.6667, 0.1136], ["C", 0.3333, 0.0, 0.1136], ["C", 0.1667, 0.1667, 0.1136], ["C", 0.3333, 0.5, 0.1136], ["C", 0.5, 0.8333, 0.1136], ["C", 0.5, 0.3333, 0.1136], ["C", 0.6667, 0.6667, 0.1136], ["C", 0.8333, 0.0, 0.1136], ["C", 0.6667, 0.1667, 0.1136], ["C", 0.8333, 0.5, 0.1136], ["C", 0.0, 0.8333, 0.1136], ["C", 0.0, 0.3333, 0.1136], ["Si", 0.1667, 0.6667, 0.1514], ["Si", 0.3333, 0.0, 0.1514], ["Si", 0.1667, 0.1667, 0.1514], ["Si", 0.3333, 0.5, 0.1514], ["Si", 0.5, 0.8333, 0.1514], ["Si", 0.5, 0.3333, 0.1514], ["Si", 0.6667, 0.6667, 0.1514], ["Si", 0.8333, 0.0, 0.1514], ["Si", 0.6667, 0.1667, 0.1514], ["Si", 0.8333, 0.5, 0.1514], ["Si", 0.0, 0.8333, 0.1514], ["Si", 0.0, 0.3333, 0.1514], ["C", 1.0, 0.5, 0.1639], ["C", 0.1667, 0.8333, 0.1639], ["C", 0.0, 0.0, 0.1639], ["C", 0.1667, 0.3333, 0.1639], ["C", 0.3333, 0.6667, 0.1639], ["C", 0.3333, 0.1667, 0.1639], ["C", 0.5, 0.5, 0.1639], ["C", 0.6667, 0.8333, 0.1639], ["C", 0.5, 1.0, 0.1639], ["C", 0.6667, 0.3333, 0.1639], ["C", 0.8333, 0.6667, 0.1639], ["C", 0.8333, 0.1667, 0.1639], ["Si", 1.0, 0.5, 0.2019], ["Si", 0.1667, 0.8333, 0.2019], ["Si", 0.0, 0.0, 0.2019], ["Si", 0.1667, 0.3333, 0.2019], ["Si", 0.3333, 0.6667, 0.2019], ["Si", 0.3333, 0.1667, 0.2019], ["Si", 0.5, 0.5, 0.2019], ["Si", 0.6667, 0.8333, 0.2019], ["Si", 0.5, 1.0, 0.2019], ["Si", 0.6667, 0.3333, 0.2019], ["Si", 0.8333, 0.6667, 0.2019], ["Si", 0.8333, 0.1667, 0.2019], ["C", 0.1667, 0.6667, 0.2145], ["C", 0.3333, 0.0, 0.2145], ["C", 0.1667, 0.1667, 0.2145], ["C", 0.3333, 0.5, 0.2145], ["C", 0.5, 0.8333, 0.2145], ["C", 0.5, 0.3333, 0.2145], ["C", 0.6667, 0.6667, 0.2145], ["C", 0.8333, 0.0, 0.2145], ["C", 0.6667, 0.1667, 0.2145], ["C", 0.8333, 0.5, 0.2145], ["C", 0.0, 0.8333, 0.2145], ["C", 0.0, 0.3333, 0.2145], ["H", 0.1667, 0.6667, 0.236], ["H", 0.3333, 0.0, 0.236], ["H", 0.1667, 0.1667, 0.236], ["H", 0.3333, 0.5, 0.236], ["H", 0.5, 0.8333, 0.236], ["H", 0.5, 0.3333, 0.236], ["H", 0.6667, 0.6667, 0.236], ["H", 0.8333, 0.0, 0.236], ["H", 0.6667, 0.1667, 0.236], ["H", 0.8333, 0.5, 0.236], ["H", 0.0, 0.8333, 0.236], ["H", 0.0, 0.3333, 0.236], ["O", 0.2708, 0.5315, 0.9193], ["O", 0.9237, 0.347, 0.8042], ["Ga", 0.2801, 0.7614, 0.8001], ["O", 0.0086, 0.2094, 0.6497], ["Ba", 0.2047, 0.4368, 0.773], ["O", 0.1072, 0.353, 0.8701], ["Ba", 0.3543, 0.7149, 0.6925], ["Ga", 0.7874, 0.8743, 0.6704], ["Ga", 0.4226, 0.8875, 0.754], ["O", 0.8663, 0.6784, 0.582], ["Ga", 0.8307, 0.3248, 0.5962], ["Ba", 0.0426, 0.2434, 0.7011], ["O", 0.3601, 0.2314, 0.7736], ["O", 0.6854, 0.8435, 0.5841], ["O", 0.5824, 0.0673, 0.847], ["Ga", 0.0943, 0.7224, 0.7415], ["Ba", 0.3695, 0.4184, 0.8498], ["O", 0.6461, 0.6597, 0.8411], ["O", 0.6699, 0.3025, 0.7732], ["Ga", 0.874, 0.4069, 0.7733], ["O", 0.9385, 0.6084, 0.7641], ["Ba", 0.7545, 0.0754, 0.8101], ["O", 0.7176, 0.9836, 0.6523], ["O", 0.8576, 0.0347, 0.8584], ["O", 0.4881, 0.4951, 0.5823], ["O", 0.8767, 0.6342, 0.816], ["Ba", 0.8717, 0.7642, 0.922], ["O", 0.1711, 0.3402, 0.583], ["O", 0.782, 0.2986, 0.631], ["O", 0.2629, 0.608, 0.818], ["Ba", 0.4176, 0.116, 0.8155], ["Ga", 0.7177, 0.6518, 0.8074], ["O", 0.2548, 0.1124, 0.8552], ["O", 0.476, 0.5122, 0.9671], ["Ga", 0.9197, 0.1982, 0.8775], ["O", 0.5713, 0.4093, 0.7266], ["O", 0.2414, 0.1853, 0.7214], ["O", 0.9007, 0.6586, 0.8757], ["O", 0.311, 0.1693, 0.5833], ["Ba", 0.1387, 0.9379, 0.684], ["O", 0.9927, 0.4876, 0.5828], ["O", 0.6728, 0.3345, 0.9668], ["O", 0.0021, 0.011, 0.9648], ["O", 0.6211, 0.6038, 0.8956], ["O", 0.607, 0.6956, 0.6773], ["Ba", 0.3588, 0.8576, 0.9315], ["Ba", 0.6172, 0.838, 0.8779], ["O", 0.086, 0.698, 0.7062], ["Ba", 0.4947, 0.8599, 0.6202], ["O", 0.5803, 0.4313, 0.6511], ["Ba", 0.0025, 0.0786, 0.6095], ["Ga", 0.2663, 0.0821, 0.7484], ["Ga", 0.3872, 0.3843, 0.7172], ["O", 0.4777, 0.1351, 0.899], ["O", 0.1779, 0.8524, 0.5825], ["Ga", 0.708, 0.5659, 0.867], ["Ga", 0.6162, 0.21, 0.8709], ["O", 0.5028, 0.9984, 0.9672], ["Ba", 0.6983, 0.6562, 0.6157], ["Ba", 0.6762, 0.165, 0.7267], ["O", 0.2914, 0.8555, 0.6536], ["Ga", 0.3308, 0.4972, 0.5982], ["O", 0.3439, 0.6817, 0.9691], ["Ba", 0.8704, 0.3796, 0.9337], ["Ba", 0.9986, 0.8942, 0.846], ["O", 0.3305, 0.1746, 0.9666], ["Ba", 0.0821, 0.7003, 0.6189], ["Ga", 0.5526, 0.3776, 0.7642], ["O", 0.3759, 0.5266, 0.7354], ["O", 0.6003, 0.3684, 0.8579], ["Ga", 0.8846, 0.0707, 0.9419], ["O", 0.5543, 0.8819, 0.7325], ["O", 0.1695, 0.9813, 0.9152], ["O", 0.9443, 0.3376, 0.7466], ["O", 0.1646, 0.8408, 0.8093], ["O", 0.8445, 0.172, 0.5818], ["O", 0.7513, 0.9225, 0.923], ["Ba", 0.5356, 0.3847, 0.9305], ["O", 0.8398, 0.1674, 0.9668], ["O", 0.8806, 0.9473, 0.7023], ["Ga", 0.3083, 0.5113, 0.954], ["O", 0.5092, 0.0226, 0.5833], ["O", 0.4633, 0.9197, 0.7907], ["O", 0.8504, 0.8377, 0.7924], ["O", 0.1021, 0.895, 0.7558], ["Ga", 0.4738, 0.5142, 0.6608], ["Ga", 0.9901, 0.7729, 0.7878], ["O", 0.0268, 0.522, 0.968], ["O", 0.1679, 0.3386, 0.9676], ["O", 0.8086, 0.2849, 0.8818], ["O", 0.8153, 0.657, 0.9663], ["O", 0.5772, 0.5358, 0.7837], ["O", 0.9119, 0.8322, 0.6495], ["O", 0.6782, 0.3416, 0.5817], ["O", 0.8122, 0.2698, 0.6851], ["O", 0.2445, 0.7148, 0.7609], ["O", 0.1681, 0.8577, 0.9665], ["Ba", 0.7844, 0.4906, 0.6839], ["O", 0.3075, 0.2911, 0.9018], ["Ga", 0.2998, 0.1206, 0.8904], ["Ga", 0.1773, 0.022, 0.9507], ["Ba", 0.0031, 0.5201, 0.8432], ["O", 0.3269, 0.6558, 0.5831], ["O", 0.9882, 0.2101, 0.9152], ["Ga", 0.1765, 0.3514, 0.9043], ["Ga", 0.8281, 0.1876, 0.6536], ["Ba", 0.6803, 0.7386, 0.7364], ["Ba", 0.4831, 0.2001, 0.6188], ["O", 0.394, 0.5647, 0.6319], ["O", 0.327, 0.4136, 0.6842], ["O", 0.3862, 0.0168, 0.7359]]}, "structure_after_r2scan": {"lattice_angstrom": [[9.228, 5.328, 0.0], [-9.228, 5.328, 0.0], [0.0, 0.0, 49.885]], "sites_fractional": [["Si", 0.9976, 0.4971, 0.55], ["Si", 0.1725, 0.8381, 0.5511], ["Si", 0.9996, 0.9974, 0.5406], ["Si", 0.1654, 0.3347, 0.5493], ["Si", 0.3321, 0.6646, 0.5503], ["Si", 0.3291, 0.1635, 0.551], ["Si", 0.499, 0.4969, 0.5493], ["Si", 0.6659, 0.8301, 0.5515], ["Si", 0.5012, 0.0025, 0.5512], ["Si", 0.667, 0.3328, 0.5491], ["Si", 0.8371, 0.6662, 0.5502], ["Si", 0.8344, 0.1652, 0.5484], ["C", 0.1656, 0.666, 0.5382], ["C", 0.3351, 0.0018, 0.5371], ["C", 0.1654, 0.1677, 0.5365], ["C", 0.3329, 0.499, 0.5367], ["C", 0.4998, 0.8327, 0.5383], ["C", 0.4983, 0.3302, 0.5374], ["C", 0.6677, 0.6651, 0.5377], ["C", 0.8313, 0.9969, 0.5366], ["C", 0.6682, 0.1662, 0.5367], ["C", 0.8336, 0.4994, 0.5367], ["C", 0.0028, 0.8324, 0.5364], ["C", 0.0002, 0.3329, 0.5365], ["Si", 0.1668, 0.6667, 0.4997], ["Si", 0.3344, 0.0004, 0.4996], ["Si", 0.1674, 0.1676, 0.4981], ["Si", 0.3332, 0.5004, 0.4991], ["Si", 0.4994, 0.8327, 0.4999], ["Si", 0.5, 0.3323, 0.4994], ["Si", 0.6663, 0.6658, 0.4996], ["Si", 0.8318, 0.9992, 0.4981], ["Si", 0.6666, 0.1668, 0.4992], ["Si", 0.833, 0.4996, 0.4991], ["Si", 0.0006, 0.8322, 0.4982], ["Si", 0.0001, 0.3341, 0.4989], ["C", 0.1667, 0.5, 0.4864], ["C", 0.3333, 0.8333, 0.4864], ["C", 0.1667, 1.0, 0.4864], ["C", 0.3333, 0.3333, 0.4864], ["C", 0.5, 0.6667, 0.4864], ["C", 0.5, 0.1667, 0.4864], ["C", 0.6667, 0.5, 0.4864], ["C", 0.8333, 0.8333, 0.4864], ["C", 0.6667, 1.0, 0.4864], ["C", 0.8333, 0.3333, 0.4864], ["C", 0.0, 0.6667, 0.4864], ["C", 0.0, 0.1667, 0.4864], ["Si", 0.1667, 0.5, 0.4484], ["Si", 0.3333, 0.8333, 0.4484], ["Si", 0.1667, 1.0, 0.4484], ["Si", 0.3333, 0.3333, 0.4484], ["Si", 0.5, 0.6667, 0.4484], ["Si", 0.5, 0.1667, 0.4484], ["Si", 0.6667, 0.5, 0.4484], ["Si", 0.8333, 0.8333, 0.4484], ["Si", 0.6667, 1.0, 0.4484], ["Si", 0.8333, 0.3333, 0.4484], ["Si", 0.0, 0.6667, 0.4484], ["Si", 0.0, 0.1667, 0.4484], ["C", 0.1667, 0.6667, 0.4358], ["C", 0.3333, 0.0, 0.4358], ["C", 0.1667, 0.1667, 0.4358], ["C", 0.3333, 0.5, 0.4358], ["C", 0.5, 0.8333, 0.4358], ["C", 0.5, 0.3333, 0.4358], ["C", 0.6667, 0.6667, 0.4358], ["C", 0.8333, 0.0, 0.4358], ["C", 0.6667, 0.1667, 0.4358], ["C", 0.8333, 0.5, 0.4358], ["C", 0.0, 0.8333, 0.4358], ["C", 0.0, 0.3333, 0.4358], ["Si", 0.1667, 0.6667, 0.3979], ["Si", 0.3333, 0.0, 0.3979], ["Si", 0.1667, 0.1667, 0.3979], ["Si", 0.3333, 0.5, 0.3979], ["Si", 0.5, 0.8333, 0.3979], ["Si", 0.5, 0.3333, 0.3979], ["Si", 0.6667, 0.6667, 0.3979], ["Si", 0.8333, 0.0, 0.3979], ["Si", 0.6667, 0.1667, 0.3979], ["Si", 0.8333, 0.5, 0.3979], ["Si", 0.0, 0.8333, 0.3979], ["Si", 0.0, 0.3333, 0.3979], ["C", 1.0, 0.5, 0.3854], ["C", 0.1667, 0.8333, 0.3854], ["C", 0.0, 0.0, 0.3854], ["C", 0.1667, 0.3333, 0.3854], ["C", 0.3333, 0.6667, 0.3854], ["C", 0.3333, 0.1667, 0.3854], ["C", 0.5, 0.5, 0.3854], ["C", 0.6667, 0.8333, 0.3854], ["C", 0.5, 1.0, 0.3854], ["C", 0.6667, 0.3333, 0.3854], ["C", 0.8333, 0.6667, 0.3854], ["C", 0.8333, 0.1667, 0.3854], ["Si", 1.0, 0.5, 0.3475], ["Si", 0.1667, 0.8333, 0.3475], ["Si", 0.0, 0.0, 0.3475], ["Si", 0.1667, 0.3333, 0.3475], ["Si", 0.3333, 0.6667, 0.3475], ["Si", 0.3333, 0.1667, 0.3475], ["Si", 0.5, 0.5, 0.3475], ["Si", 0.6667, 0.8333, 0.3475], ["Si", 0.5, 1.0, 0.3475], ["Si", 0.6667, 0.3333, 0.3475], ["Si", 0.8333, 0.6667, 0.3475], ["Si", 0.8333, 0.1667, 0.3475], ["C", 0.1667, 0.6667, 0.3348], ["C", 0.3333, 0.0, 0.3348], ["C", 0.1667, 0.1667, 0.3348], ["C", 0.3333, 0.5, 0.3348], ["C", 0.5, 0.8333, 0.3348], ["C", 0.5, 0.3333, 0.3348], ["C", 0.6667, 0.6667, 0.3348], ["C", 0.8333, 0.0, 0.3348], ["C", 0.6667, 0.1667, 0.3348], ["C", 0.8333, 0.5, 0.3348], ["C", 0.0, 0.8333, 0.3348], ["C", 0.0, 0.3333, 0.3348], ["H", 0.1667, 0.6667, 0.3134], ["H", 0.3333, 0.0, 0.3134], ["H", 0.1667, 0.1667, 0.3134], ["H", 0.3333, 0.5, 0.3134], ["H", 0.5, 0.8333, 0.3134], ["H", 0.5, 0.3333, 0.3134], ["H", 0.6667, 0.6667, 0.3134], ["H", 0.8333, 0.0, 0.3134], ["H", 0.6667, 0.1667, 0.3134], ["H", 0.8333, 0.5, 0.3134], ["H", 0.0, 0.8333, 0.3134], ["H", 0.0, 0.3333, 0.3134], ["Si", 0.003, 0.5045, 0.9987], ["Si", 0.1672, 0.8352, 0.9998], ["Si", 0.0002, 0.9981, 0.0002], ["Si", 0.1625, 0.3316, 0.0001], ["Si", 0.3322, 0.6678, 0.0009], ["Si", 0.3348, 0.1685, 0.9999], ["Si", 0.4942, 0.4995, 0.9993], ["Si", 0.664, 0.8311, 0.0069], ["Si", 0.5018, 0.0038, 0.9987], ["Si", 0.6721, 0.3349, 0.9983], ["Si", 0.8311, 0.6629, 0.9986], ["Si", 0.8322, 0.1671, 0.9993], ["C", 0.1683, 0.6706, 0.0127], ["C", 0.3343, 0.0019, 0.0124], ["C", 0.1652, 0.1655, 0.0123], ["C", 0.33, 0.4994, 0.013], ["C", 0.4995, 0.8351, 0.0129], ["C", 0.5019, 0.3358, 0.0113], ["C", 0.6638, 0.6641, 0.0124], ["C", 0.8336, 0.9994, 0.0119], ["C", 0.6678, 0.1669, 0.0122], ["C", 0.8349, 0.501, 0.0124], ["C", 0.9982, 0.8322, 0.012], ["C", 0.9977, 0.3328, 0.0122], ["Si", 0.1664, 0.6671, 0.0503], ["Si", 0.3337, 0.0007, 0.0501], ["Si", 0.1666, 0.1662, 0.0503], ["Si", 0.3321, 0.4992, 0.0505], ["Si", 0.4993, 0.8337, 0.0512], ["Si", 0.5003, 0.3335, 0.0497], ["Si", 0.6659, 0.6652, 0.0509], ["Si", 0.834, 0.0005, 0.0511], ["Si", 0.6671, 0.1676, 0.0499], ["Si", 0.834, 0.5, 0.0498], ["Si", 0.0001, 0.8328, 0.0501], ["Si", 0.999, 0.3337, 0.05], ["C", 0.1667, 0.5, 0.063], ["C", 0.3333, 0.8333, 0.063], ["C", 0.1667, 1.0, 0.063], ["C", 0.3333, 0.3333, 0.063], ["C", 0.5, 0.6667, 0.063], ["C", 0.5, 0.1667, 0.063], ["C", 0.6667, 0.5, 0.063], ["C", 0.8333, 0.8333, 0.063], ["C", 0.6667, 1.0, 0.063], ["C", 0.8333, 0.3333, 0.063], ["C", 0.0, 0.6667, 0.063], ["C", 0.0, 0.1667, 0.063], ["Si", 0.1667, 0.5, 0.1009], ["Si", 0.3333, 0.8333, 0.1009], ["Si", 0.1667, 1.0, 0.1009], ["Si", 0.3333, 0.3333, 0.1009], ["Si", 0.5, 0.6667, 0.1009], ["Si", 0.5, 0.1667, 0.1009], ["Si", 0.6667, 0.5, 0.1009], ["Si", 0.8333, 0.8333, 0.1009], ["Si", 0.6667, 1.0, 0.1009], ["Si", 0.8333, 0.3333, 0.1009], ["Si", 0.0, 0.6667, 0.1009], ["Si", 0.0, 0.1667, 0.1009], ["C", 0.1667, 0.6667, 0.1136], ["C", 0.3333, 0.0, 0.1136], ["C", 0.1667, 0.1667, 0.1136], ["C", 0.3333, 0.5, 0.1136], ["C", 0.5, 0.8333, 0.1136], ["C", 0.5, 0.3333, 0.1136], ["C", 0.6667, 0.6667, 0.1136], ["C", 0.8333, 0.0, 0.1136], ["C", 0.6667, 0.1667, 0.1136], ["C", 0.8333, 0.5, 0.1136], ["C", 0.0, 0.8333, 0.1136], ["C", 0.0, 0.3333, 0.1136], ["Si", 0.1667, 0.6667, 0.1514], ["Si", 0.3333, 0.0, 0.1514], ["Si", 0.1667, 0.1667, 0.1514], ["Si", 0.3333, 0.5, 0.1514], ["Si", 0.5, 0.8333, 0.1514], ["Si", 0.5, 0.3333, 0.1514], ["Si", 0.6667, 0.6667, 0.1514], ["Si", 0.8333, 0.0, 0.1514], ["Si", 0.6667, 0.1667, 0.1514], ["Si", 0.8333, 0.5, 0.1514], ["Si", 0.0, 0.8333, 0.1514], ["Si", 0.0, 0.3333, 0.1514], ["C", 1.0, 0.5, 0.1639], ["C", 0.1667, 0.8333, 0.1639], ["C", 0.0, 0.0, 0.1639], ["C", 0.1667, 0.3333, 0.1639], ["C", 0.3333, 0.6667, 0.1639], ["C", 0.3333, 0.1667, 0.1639], ["C", 0.5, 0.5, 0.1639], ["C", 0.6667, 0.8333, 0.1639], ["C", 0.5, 1.0, 0.1639], ["C", 0.6667, 0.3333, 0.1639], ["C", 0.8333, 0.6667, 0.1639], ["C", 0.8333, 0.1667, 0.1639], ["Si", 1.0, 0.5, 0.2019], ["Si", 0.1667, 0.8333, 0.2019], ["Si", 0.0, 0.0, 0.2019], ["Si", 0.1667, 0.3333, 0.2019], ["Si", 0.3333, 0.6667, 0.2019], ["Si", 0.3333, 0.1667, 0.2019], ["Si", 0.5, 0.5, 0.2019], ["Si", 0.6667, 0.8333, 0.2019], ["Si", 0.5, 1.0, 0.2019], ["Si", 0.6667, 0.3333, 0.2019], ["Si", 0.8333, 0.6667, 0.2019], ["Si", 0.8333, 0.1667, 0.2019], ["C", 0.1667, 0.6667, 0.2145], ["C", 0.3333, 0.0, 0.2145], ["C", 0.1667, 0.1667, 0.2145], ["C", 0.3333, 0.5, 0.2145], ["C", 0.5, 0.8333, 0.2145], ["C", 0.5, 0.3333, 0.2145], ["C", 0.6667, 0.6667, 0.2145], ["C", 0.8333, 0.0, 0.2145], ["C", 0.6667, 0.1667, 0.2145], ["C", 0.8333, 0.5, 0.2145], ["C", 0.0, 0.8333, 0.2145], ["C", 0.0, 0.3333, 0.2145], ["H", 0.1667, 0.6667, 0.236], ["H", 0.3333, 0.0, 0.236], ["H", 0.1667, 0.1667, 0.236], ["H", 0.3333, 0.5, 0.236], ["H", 0.5, 0.8333, 0.236], ["H", 0.5, 0.3333, 0.236], ["H", 0.6667, 0.6667, 0.236], ["H", 0.8333, 0.0, 0.236], ["H", 0.6667, 0.1667, 0.236], ["H", 0.8333, 0.5, 0.236], ["H", 0.0, 0.8333, 0.236], ["H", 0.0, 0.3333, 0.236], ["O", 0.2747, 0.5059, 0.9176], ["O", 0.8981, 0.273, 0.8036], ["Ga", 0.2531, 0.6852, 0.7995], ["O", 0.004, 0.1805, 0.649], ["Ba", 0.1676, 0.3585, 0.7721], ["O", 0.0977, 0.3065, 0.8691], ["Ba", 0.326, 0.6546, 0.6902], ["Ga", 0.7728, 0.8221, 0.6715], ["Ga", 0.3959, 0.8164, 0.754], ["O", 0.8626, 0.6778, 0.582], ["Ga", 0.824, 0.3092, 0.5964], ["Ba", 0.0211, 0.1884, 0.7021], ["O", 0.3233, 0.1561, 0.7753], ["O", 0.6811, 0.8402, 0.5835], ["O", 0.5708, 0.0164, 0.8478], ["Ga", 0.0657, 0.6478, 0.7414], ["Ba", 0.3532, 0.3673, 0.8435], ["O", 0.6319, 0.6066, 0.843], ["O", 0.6361, 0.2316, 0.7745], ["Ga", 0.8401, 0.3311, 0.7737], ["O", 0.9115, 0.5331, 0.7641], ["Ba", 0.734, 0.003, 0.8119], ["O", 0.7197, 0.9334, 0.6491], ["O", 0.8521, 0.982, 0.8599], ["O", 0.4867, 0.4903, 0.5821], ["O", 0.8473, 0.5616, 0.8159], ["Ba", 0.8835, 0.743, 0.9229], ["O", 0.1674, 0.3351, 0.5826], ["O", 0.7768, 0.2646, 0.6313], ["O", 0.2368, 0.5299, 0.8165], ["Ba", 0.3976, 0.0422, 0.8157], ["Ga", 0.69, 0.5835, 0.8089], ["O", 0.2418, 0.0578, 0.8543], ["O", 0.4767, 0.504, 0.9665], ["Ga", 0.9152, 0.1467, 0.8792], ["O", 0.5388, 0.3473, 0.7298], ["O", 0.2134, 0.1145, 0.7219], ["O", 0.8978, 0.6085, 0.8762], ["O", 0.3031, 0.1637, 0.5827], ["Ba", 0.1212, 0.8822, 0.6862], ["O", 0.9841, 0.4767, 0.5831], ["O", 0.6818, 0.3311, 0.9663], ["O", 0.0026, 0.0013, 0.9655], ["O", 0.6378, 0.5757, 0.8984], ["O", 0.5885, 0.6489, 0.6791], ["Ba", 0.3582, 0.8507, 0.9317], ["Ba", 0.6075, 0.7872, 0.8814], ["O", 0.0604, 0.6296, 0.7058], ["Ba", 0.485, 0.8455, 0.6195], ["O", 0.5905, 0.4155, 0.6466], ["Ba", 0.0114, 0.0749, 0.6066], ["Ga", 0.2337, 0.0097, 0.7496], ["Ga", 0.3599, 0.3133, 0.7164], ["O", 0.4684, 0.096, 0.8987], ["O", 0.1759, 0.8488, 0.583], ["Ga", 0.7018, 0.5188, 0.8689], ["Ga", 0.6095, 0.1632, 0.8714], ["O", 0.5012, 0.995, 0.9669], ["Ba", 0.6916, 0.6553, 0.6153], ["Ba", 0.6419, 0.1044, 0.7254], ["O", 0.2759, 0.8102, 0.655], ["Ga", 0.3284, 0.4865, 0.5984], ["O", 0.3422, 0.6714, 0.9682], ["Ba", 0.875, 0.358, 0.933], ["Ba", 0.9863, 0.836, 0.8461], ["O", 0.3271, 0.1672, 0.9666], ["Ba", 0.0665, 0.6854, 0.6181], ["Ga", 0.5164, 0.3063, 0.7666], ["O", 0.3175, 0.4437, 0.7315], ["O", 0.5987, 0.3241, 0.8587], ["Ga", 0.8831, 0.0496, 0.9431], ["O", 0.5251, 0.8149, 0.7313], ["O", 0.1692, 0.9679, 0.916], ["O", 0.9066, 0.2615, 0.7463], ["O", 0.1373, 0.7642, 0.8089], ["O", 0.8446, 0.1635, 0.5813], ["O", 0.755, 0.9011, 0.9234], ["Ba", 0.528, 0.3591, 0.9317], ["O", 0.8378, 0.1531, 0.9665], ["O", 0.8584, 0.8991, 0.7034], ["Ga", 0.3095, 0.5014, 0.9532], ["O", 0.5068, 0.0156, 0.5833], ["O", 0.4381, 0.8426, 0.7907], ["O", 0.8197, 0.7624, 0.7915], ["O", 0.0698, 0.8197, 0.7557], ["Ga", 0.4693, 0.4727, 0.6603], ["Ga", 0.9598, 0.6965, 0.7878], ["O", 0.0208, 0.5172, 0.967], ["O", 0.1656, 0.3333, 0.9673], ["O", 0.7994, 0.2295, 0.8826], ["O", 0.812, 0.657, 0.967], ["O", 0.5327, 0.4522, 0.7892], ["O", 0.8952, 0.7666, 0.6534], ["O", 0.6755, 0.3329, 0.5822], ["O", 0.7873, 0.205, 0.6844], ["O", 0.2176, 0.6428, 0.7605], ["O", 0.1666, 0.8487, 0.9666], ["Ba", 0.7924, 0.4449, 0.6769], ["O", 0.3161, 0.2712, 0.897], ["Ga", 0.297, 0.0922, 0.8891], ["Ga", 0.1752, 0.0116, 0.9514], ["Ba", 0.9763, 0.4514, 0.8431], ["O", 0.326, 0.6472, 0.5835], ["O", 0.9961, 0.1804, 0.9157], ["Ga", 0.1805, 0.3242, 0.9028], ["Ga", 0.8171, 0.1396, 0.6523], ["Ba", 0.6571, 0.6784, 0.7344], ["Ba", 0.4726, 0.1843, 0.6172], ["O", 0.3857, 0.5363, 0.6332], ["O", 0.3267, 0.3334, 0.6808], ["O", 0.3547, 0.9458, 0.737]]}, "definitions": "The barrier for holes is the channel's valence edge less the insulator's, and that for electrons is the insulator's conduction edge less the channel's. By our own rule, the glass's valence edge passes over one filled level for every 20 anions, which in oxides usually puts it 0.2 to 0.7 eV under the highest, and with nitrogen can put it further. Its conduction edge passes over up to as many empty levels that are spread over fewer than ten atoms.", "run_times": ["r²SCAN and HSE06 on the channel's crystal (8 atoms): 8 s on 16 vCPUs (Intel Xeon).", "melt, quench and vibrations of the glass with PET-MAD, 6 runs (108 atoms): 1,733 to 1,853 s each on 4 vCPUs (AMD EPYC).", "r²SCAN relaxation of the glass in the DFT code, 6 runs (108 atoms): 305 to 753 s each on 16 vCPUs (AMD EPYC, Intel Xeon).", "levels of the glass in the DFT code, once with HSE06 and twice with dielectric-dependent PBE0, 6 runs (108 atoms): 420 to 962 s each on 16 vCPUs (AMD EPYC, Intel Xeon).", "melt and quench of the insulator on the channel with PET-MAD, 10 runs (279 atoms): 776 to 3,261 s each on 16 vCPUs (AMD EPYC, Intel Xeon).", "r²SCAN relaxation of the stack in the DFT code, 10 runs (375 atoms): 189 to 953 s each on 16 vCPUs (AMD EPYC, Intel Xeon)."]}